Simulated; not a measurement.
{"formula": "Dy(IO3)3", "space_group": "P2_1/c", "property": "point defect", "of": {"defect": "Cl on O's site", "site": ["O", "4e", 0.3664, 0.6633, 0.0474]}, "method": {"name": "r²SCAN supercell at one k-point, searched from several starting structures in PBEsol, corrected for its size, and set against HSE06's band edges", "program": "VASP 6.6.1, with our DFT code for the band edges and the permittivity, and pydefect 0.10.1 for the correction"}, "notes": ["The remaining notes are on the crystal's structure and ground state.", "Dy is calculated as trivalent, with its 4f electrons held in the core, so their moment and levels are left out. Its PAW file is pslibrary's, regenerated with an added f projector that was set by agreement with VASP.", "The gap in r²SCAN is usually too narrow, but the 4f levels that are left out, above all Pr's and Tb's, can really lie inside a wide gap, and make the real one narrower still.", "The ground state's values with spin–orbit coupling are our DFT code's without it, plus the changes that VASP finds in r²SCAN, since our DFT code can't add it with our PAW files that hold 4f electrons in the core."], "caution": "Some of these results are doubtful; see the notes after them.", "structure": {"cell": {"a": 7.072, "b": 8.544, "c": 13.354, "beta": 99.3}, "sites": [["Dy", "4e", 0.17, 0.2426, 0.1452], ["I", "4e", 0.1641, 0.704, 0.1107], ["I", "4e", 0.2683, 0.025, 0.8894], ["I", "4e", 0.3298, 0.5448, 0.8558], ["O", "4e", 0.0206, 0.5268, 0.3893], ["O", "4e", 0.0313, 0.167, 0.4915], ["O", "4e", 0.1503, 0.6971, 0.8233], ["O", "4e", 0.1489, 0.5236, 0.1807], ["O", "4e", 0.2217, 0.2119, 0.8234], ["O", "4e", 0.3221, 0.0847, 0.0201], ["O", "4e", 0.3369, 0.0307, 0.2296], ["O", "4e", 0.3664, 0.6633, 0.0474], ["O", "4e", 0.4675, 0.1716, 0.6399]], "relaxed_in": "r²SCAN", "starting_structure": "a calculated one from the Materials Project"}, "values": {"host_band_gap_eV": 4.9, "stable_charges": null, "transition_levels": [{"charges": "+1/0", "above_valence_band_eV": null, "below_conduction_band_eV": null}, {"charges": "0/-1", "above_valence_band_eV": null, "below_conduction_band_eV": null}], "formation_energy_with_fermi_level_at_valence_band_top_eV": {"+1": 0.03, "0": null, "-1": 5.17}, "formation_energy_with_fermi_level_in_mid_gap_eV": null, "growth_for_these_energies": {"chemical_potentials_from_elements_at_0_K_eV": {"Cl": -1.2, "O": -0.06}, "in_equilibrium_with": ["Cl₂ gas at 1000 K and 1 bar", "I₂ gas at 1000 K and 1 bar", "solid DyO(IO₃) (structure by analogy)"]}, "unpaired_electrons": {"+1": 0, "0": 1, "-1": 0}}, "ground_state": {"method": "r²SCAN", "program": "our DFT code", "energy_above_hull_meV_per_atom": 0, "magnetic_order_without_4f_moments": "none"}, "notes_on_the_results": {"notes": ["Charges from +1 to −1 were calculated, in a supercell of 104 atoms whose images lie 11.1 Å apart. There, at one mean-value k-point, away from Γ, VASP relaxed twelve defect structures with PBEsol, and then, with r²SCAN, the best at each charge that the defect held. A relaxation stops, often at its first step in the second functional, once it is predicted to gain under 4 meV more in the first or 8 meV in the second, and that gain is counted. One that runs out of steps may have up to 50 meV left. The size correction (after Kumagai and Oba) uses a static permittivity of 8.3 to 9.8 by axis. Of three sites it is on the one that is lowest at a charge of +1, by 0.30 and 0.76 eV in PBEsol. Its other charges were started only there, and on another site its levels may differ. Of the nine sites that O has, only three were calculated.", "Aligned by the mean electrostatic potential, HSE06's valence-band top lies 0.59 eV below r²SCAN's, and its conduction-band bottom 0.37 eV above r²SCAN's, whose gap is 3.94 eV with the supercell's settings. These values leave out spin–orbit coupling, which narrows the ground state's gap by 0.05 eV. The 4f electrons of Dy are held in the core, so any band edge, level or trapping that they would bring is left out. Unless it is said below, a deep level stays put while those edges move, so its depth changes by that edge's shift.", "The charges' crossing (+1/−1) lies 2.57 eV above the valence-band top.", "At a charge of +1, it has 1 I at 2.51 Å and 1 O at 3.04 Å, where O had 1 I at 1.81 Å, and lies 0.5 Å off the site, and one I atom has moved 0.7 Å away from the defect's site. At a charge of −1, it has 3 I at 2.77 to 3.08 Å and 6 O at 3.02 to 3.34 Å, where O had 3 I at 1.81 to 2.92 Å and 5 O at 2.80 to 3.31 Å, and lies 0.5 Å off the site, and one I atom has moved 0.9 Å away from the defect's site. At a charge of 0 the defect has the localised electron. 37% of its orbital is on one I, with 42% in all on four O nearby. The I's 3 bonds to O, of 1.78 to 1.94 Å, lengthen by between 0.01 and 0.85 Å. The I moves 0.48 Å relative to those neighbours. A bond breaks between one I and one O, which part from 1.94 to 2.79 Å.", "By these energies the crystal can't form from I₂ and O₂ at 1000 K and 1 bar (−1.06 eV for I and −1.10 eV for O), so the growth that needs the least of those gases is taken, whether or not it is the best. The competing phases have Dy only as trivalent, so a real phase with another valence could raise the defect's least cost.", "The following capture's numbers are only for information, and aren't settled, since the energy of one of its two charges isn't. At a charge of 0 the defect can capture a hole from the valence-band top, which frees 1.78 eV. The atoms then move, by 6.7 amu^½ Å in mass-weighted distance, and give 1.31 eV to phonons, so the emission peaks at 0.47 eV. Of that relaxation, 0.24 eV is the correction for the cell's size, mostly for the ions' polarisation beyond it. The motion and its forces are only those within the cell. By the forces that set off that motion, the phonons' mean energy is 23 meV, and so the Huang–Rhys factor is 56. That makes the band 0.41 eV wide at half its height in the cold, and 0.63 eV at 300 K. The two states' parabolas cross 0.04 eV up, which is the classical barrier to capture without light. Any error in HSE06's gap passes into these energies.", "At a charge of 0 the electron is loosely trapped. In our tests such ones came out up to 1.1 eV deeper than in HSE06, so that charge's energy and levels aren't settled. That charge may be the lowest in mid-gap, so the energy there isn't settled.", "These numbers aren't settled, and are only for information. The charges that came out stable are +1, 0 and −1. With the Fermi level at the valence-band top, the formation energy came out at 1.81 eV at a charge of 0. A localised carrier's energy is from an orbital of the distorted cell without it, and moves with its band edge from r²SCAN to HSE06. Counted from the valence-band top, the runs put the level (+1/0) at 1.78 eV and the level (0/−1) at 3.35 eV. In mid-gap the formation energy came out at 1.81 eV.", "Only the nearest neighbours are listed, so longer bonds may be left out. HSE06 often makes so wide a gap too narrow, by a few tenths of an eV or, in the widest, by over 2 eV, so levels may lie further from one edge or both than is given, and one just inside the true gap may be missed. The edges' error also passes into the formation energies of charged states, and of those with a shallow or localised carrier.", "Another form of this crystal is 5 meV per atom lower, so this one may be unstable to a distortion that this supercell can't hold."], "on_the_method": {"known_error": "Twenty donors' levels were 0.15 eV from measured ones on average, but the seven deeper than 0.1 eV were 0.4 off and the worst 1.4; formation energies were 0.5 eV off for Schottky and Frenkel pairs, nearly all in halides, and a like calculation of neutral oxygen vacancies was 0.8 eV off."}}, "run_times": {"this_property": ["Our DFT code, r²SCAN single point (52 atoms, 18 k-points): 11 s on 16 vCPUs (AMD EPYC).", "Our DFT code, HSE06 single point with band energies (52 atoms, 12 k-points, bands at 3 k-points): 6.0 min on 32 vCPUs (AMD EPYC).", "Our DFT code, r²SCAN single point with band energies (52 atoms, 24 k-points, bands at 4 k-points): 29 s on 16 vCPUs (AMD EPYC).", "Our DFT code, r²SCAN DFPT Γ-point phonons, permittivity and Born charges with their ground state (52 atoms, 18 k-points, 32-point k-mesh for the field's response in a reduced basis): 1.8 h on 16 vCPUs (AMD EPYC).", "pydefect, finite-size charge corrections, 17 runs: 2 to 4 s each on 4 vCPUs, summing to 48 s.", "Its runs, timed or not, include those on the perfect crystal, and any on an element, but not those behind its hull of competing phases."]}}